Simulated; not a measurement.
{"formula": "CrIr2Pd", "space_group": "R-3m", "property": "orbital make-up of the electronic states", "method": {"name": "r²SCAN, with Löwdin's projections of the states", "program": "our DFT code", "known_error": "In our tests on 61 crystals, our DFT code and VASP agreed within 0.05 eV on a centre and 1 point on a share nine times in ten, but another choice of orbitals often changes a share by 10 to 60% of itself, and typically moves a centre by 0.1 eV, or by 0.3 for an early metal's d and 0.7 for a metal's p."}, "notes": ["Our DFT code projects the states on free atoms' orbitals, made orthogonal by Löwdin's method, and our own script averages over energy, so counts and shares are approximate.", "A shell's centre is the mean energy of the middle 80% of its filled states, over all its element's atoms, and its marks are the means around their 10% and 90% points. Its count includes its share of the bonds, so a formally empty shell has one too.", "Energies are from the Fermi level, and states are counted down to −12 eV, or −17 for Cr 3d. A shell may have gaps between its marks, so its centre is a mean and needn't be a level. Weight in a distant band can pull a mark far out, and the centre too.", "Densities of states are of both spins, and are converged to about 5%, except beside narrow peaks and in dips. Those at the Fermi level are averaged over about 0.1 eV, so beside a steep edge they take in its tail.", "The rest of the states lies in shells that aren't named, such as most elements' outer s, or in no orbital, as between the atoms. Most metals' empty p shells aren't projected on, so their neighbours' counts and shares take in part of that weight.", "These states are calculated without spin–orbit coupling, which would split Ir 5d.", "The remaining notes are on the crystal's structure and ground state.", "r²SCAN puts the magnetic metals Cr, Fe and Co too low in energy beside many of their compounds, so one that has been made can seem unstable, most of all where that element is among its competing phases.", "r²SCAN can give a metal moments that are too large, or that the real one lacks, and can choose the wrong order."], "caution": "The crystal's structure or ground state is in some doubt; see the notes after the results.", "values": {"filled_shells": {"Cr 3d": {"electrons_per_atom": 4.9, "centre_eV": -2.36, "lower_mark_eV": -5.1, "upper_mark_eV": -0.6}, "Ir 5d": {"electrons_per_atom": 7.9, "centre_eV": -3.4, "lower_mark_eV": -5.9, "upper_mark_eV": -0.8}, "Pd 4d": {"electrons_per_atom": 9.3, "centre_eV": -2.87, "lower_mark_eV": -5.3, "upper_mark_eV": -0.7}}, "states_at_the_fermi_level_per_eV_per_atom": 0.84, "mean_states_per_eV_per_atom_in_ranges_from_the_fermi_level": {"−1.5 to 0 eV": 1.25, "−0.3 to 0 eV": 0.98, "0 to 0.3 eV": 0.66, "0 to 1.5 eV": 0.72}, "shares_at_the_fermi_level_percent": {"Ir 5d": 49, "Pd 4d": 25, "Cr 3d": 17, "the rest": 9}, "states_at_the_fermi_level_per_eV_per_atom_of_its_element": {"Cr 3d": 0.56, "Ir 5d": 0.82, "Pd 4d": 0.86}}, "structure": {"cell": {"a": 2.716, "c": 26.403}, "sites": [["Cr", "3a", 0, 0, 0], ["Ir", "6c", 0, 0, 0.2555], ["Pd", "3b", 0, 0, 0.5]], "relaxed_in": "r²SCAN", "starting_structure": "a calculated one from the Alexandria database"}, "ground_state": {"method": "r²SCAN", "program": "our DFT code", "energy_above_hull_meV_per_atom": 109, "magnetic_order": "antiferromagnetic"}, "notes_on_the_results": {"notes": ["Within 1.5 eV of the Fermi level the density of states, per eV and atom and averaged over about 0.1 eV, is highest (1.60) at the lower end of that range. Within 1.5 eV of the Fermi level it is lowest (0.58) at +0.60 eV.", "The remaining notes are on the crystal's structure and ground state.", "In its magnetic order, a distortion strains the crystal by up to 0.8% and shifts atoms by up to 0.02 Å, which is averaged out in the structure that is given."]}, "run_times": {"this_property": ["Our DFT code, r²SCAN single point with density of states (8 atoms, 1,352 k-points, 8,064-point k-mesh for the density of states, spin-polarised): 2.6 min on 16 vCPUs (AMD EPYC)."]}}